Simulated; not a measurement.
{"material": "amorphous Al₀.₆Ta₀.₄O₁.₆₃N₀.₁₈ on monolayer MoTe₂", "family": "amorphous insulators on monolayer channels", "design": {"channel": "MoTe2", "host": "Al", "guest": "Ta", "share": 0.4, "nitrogen": 0.1}, "what": "one cell of amorphous Al₀.₆Ta₀.₄O₁.₆₃N₀.₁₈", "formula": "Al24Ta16N8O64", "method": "Quenched from the melt with the learned potential PET-MAD, which also gave the vibrations, and relaxed with its cell in r²SCAN (our DFT code). The gap with vibrations is from one snapshot, so its difference from the gap at rest is noisy. A gap is at Γ. It passes over one filled level for every 20 anions, and up to as many empty ones that are spread over fewer than ten atoms. The optical permittivity is from r²SCAN in VASP.", "check_against_measurements": {"summary": "This method failed its check, against 20 barriers for holes by photoemission on MoS₂ and WS₂ of one or more layers. A change of insulator was 1.31 eV off (root mean square), where 0.5 was allowed and predicting no change gives 1.28. The values were 1.0 eV off, and the worst, one each of TiO₂ and ZnO, 2.5 eV. Three changes of channel on silica were 0.95 eV off, against 0.57. Six conduction edges by internal photoemission were from 0.4 eV too low to 1.4 eV too high. These figures are from before hydrogen was tethered to the anions in the melt. The channel's gap, which the barrier for electrons subtracts, is unchecked, as are the density, the permittivity and the bonds.", "properties": {}}, "caveats": ["By our own rule, a cell is partly crystallised if its cations' strongest Bragg peak is over half a perfect crystal's. Glassy ones have 0.15 to 0.4 of it, and some lie between.", "The hybrid's gaps of these glasses can miss those of real films by about 2 eV either way. Silica's is 9.9 eV against a measured 8.9 (Afanas'ev and Stesmans, 2000)."], "quench_ps": 14.7, "partly_crystallised": false, "density_g_cm3": 5.237, "optical_permittivity_zz": 3.493, "gap_ev": {"r2scan": 3.529, "hse06": 4.498, "dielectric_dependent_pbe0": 5.577, "dielectric_dependent_pbe0_with_vibrations": 5.535}, "cations": {"Al": {"anions_around": 4.583, "median_bond_angstrom": 1.819}, "Ta": {"anions_around": 5.25, "median_bond_angstrom": 1.961}}, "largest_force_left_ev_angstrom": 0.053, "structure_from_learned_potential": {"lattice_angstrom": [[11.408, 0.0, 0.0], [0.0, 11.408, 0.0], [0.0, 0.0, 11.408]], "sites_fractional": [["O", 0.928, 0.6112, 0.6347], ["Al", 0.4164, 0.7416, 0.9281], ["Al", 0.9323, 0.6762, 0.9479], ["Al", 0.5299, 0.9752, 0.9441], ["Ta", 0.5589, 0.0656, 0.5248], ["O", 0.1712, 0.5084, 0.4928], ["O", 0.0749, 0.1891, 0.2786], ["O", 0.9715, 0.667, 0.1052], ["Ta", 0.6836, 0.7975, 0.0675], ["N", 0.6889, 0.8628, 0.2452], ["O", 0.2201, 0.9875, 0.657], ["Ta", 0.2605, 0.032, 0.4864], ["Al", 0.6628, 0.2003, 0.8776], ["O", 0.7315, 0.5156, 0.527], ["O", 0.6068, 0.9571, 0.0762], ["O", 0.3003, 0.1614, 0.9124], ["O", 0.1218, 0.5996, 0.2647], ["O", 0.0851, 0.6166, 0.9294], ["O", 0.8167, 0.767, 0.4759], ["Al", 0.3275, 0.3984, 0.1334], ["Ta", 0.1318, 0.8963, 0.7527], ["Ta", 0.8446, 0.5411, 0.1559], ["Al", 0.7362, 0.4563, 0.9027], ["Al", 0.0572, 0.3248, 0.9999], ["O", 0.7776, 0.0905, 0.8708], ["O", 0.1144, 0.1975, 0.062], ["Ta", 0.4918, 0.3383, 0.6585], ["N", 0.2647, 0.7381, 0.0893], ["O", 0.8353, 0.5962, 0.3131], ["Al", 0.1714, 0.0904, 0.9633], ["O", 0.9296, 0.2547, 0.9418], ["Al", 0.4189, 0.1733, 0.2697], ["O", 0.7505, 0.4781, 0.7505], ["O", 0.7708, 0.8948, 0.6949], ["O", 0.6867, 0.6979, 0.6844], ["O", 0.3942, 0.8977, 0.9533], ["Ta", 0.8104, 0.9154, 0.8624], ["N", 0.2328, 0.7633, 0.7627], ["Ta", 0.9257, 0.1441, 0.3038], ["O", 0.7573, 0.4083, 0.1606], ["Al", 0.1251, 0.4476, 0.6184], ["O", 0.7199, 0.3156, 0.9643], ["Al", 0.1996, 0.5165, 0.8868], ["Ta", 0.4563, 0.4538, 0.3464], ["O", 0.9662, 0.9779, 0.8272], ["O", 0.3708, 0.696, 0.5604], ["O", 0.2201, 0.0171, 0.1091], ["N", 0.6367, 0.8721, 0.8811], ["Ta", 0.5352, 0.956, 0.2316], ["Al", 0.2264, 0.5447, 0.3607], ["O", 0.1002, 0.1017, 0.5055], ["O", 0.8383, 0.1835, 0.1729], ["O", 0.4547, 0.0866, 0.1409], ["O", 0.4252, 0.3548, 0.0007], ["O", 0.9656, 0.4067, 0.0997], ["Al", 0.6184, 0.5769, 0.7494], ["O", 0.5345, 0.1283, 0.9281], ["O", 0.7166, 0.0137, 0.4747], ["O", 0.4916, 0.5058, 0.6959], ["O", 0.4917, 0.3093, 0.2762], ["O", 0.9011, 0.7546, 0.8158], ["O", 0.4814, 0.7265, 0.7814], ["N", 0.5212, 0.0639, 0.3571], ["O", 0.6039, 0.5281, 0.323], ["O", 0.8975, 0.2304, 0.4449], ["O", 0.1648, 0.9346, 0.9192], ["O", 0.9691, 0.3964, 0.6033], ["Al", 0.414, 0.7544, 0.4198], ["Al", 0.4122, 0.1968, 0.0134], ["Al", 0.4717, 0.5011, 0.9822], ["N", 0.918, 0.9789, 0.3216], ["O", 0.1029, 0.1453, 0.8295], ["O", 0.1483, 0.2921, 0.647], ["O", 0.5751, 0.7328, 0.44], ["O", 0.3158, 0.2417, 0.1487], ["O", 0.4369, 0.826, 0.2561], ["Al", 0.8375, 0.2997, 0.072], ["Ta", 0.6999, 0.6246, 0.4132], ["Al", 0.4037, 0.6823, 0.1784], ["Ta", 0.3375, 0.6495, 0.7064], ["O", 0.4304, 0.5262, 0.1323], ["O", 0.3548, 0.5844, 0.901], ["O", 0.2082, 0.4786, 0.061], ["O", 0.8409, 0.5496, 0.9645], ["N", 0.3698, 0.6225, 0.3348], ["O", 0.3877, 0.1068, 0.5472], ["O", 0.283, 0.1132, 0.3315], ["O", 0.6005, 0.2939, 0.7726], ["O", 0.5845, 0.2194, 0.567], ["O", 0.9123, 0.1691, 0.688], ["Al", 0.1949, 0.1477, 0.1924], ["Al", 0.8443, 0.4846, 0.6282], ["Al", 0.2187, 0.249, 0.7943], ["Ta", 0.0062, 0.222, 0.5734], ["O", 0.7165, 0.6461, 0.126], ["O", 0.017, 0.8452, 0.6336], ["O", 0.5088, 0.7192, 0.0513], ["O", 0.545, 0.941, 0.6347], ["N", 0.8344, 0.8265, 0.008], ["O", 0.3157, 0.8861, 0.4455], ["Al", 0.6101, 0.8302, 0.7227], ["Al", 0.9422, 0.1371, 0.8378], ["O", 0.2906, 0.4189, 0.2879], ["O", 0.3567, 0.2921, 0.7258], ["Al", 0.2592, 0.8901, 0.0366], ["Ta", 0.7859, 0.9033, 0.3767], ["Ta", 0.8756, 0.7632, 0.6447], ["Ta", 0.1367, 0.627, 0.1072], ["O", 0.6006, 0.534, 0.9043], ["O", 0.4502, 0.4038, 0.4987], ["O", 0.2141, 0.523, 0.7265], ["O", 0.1519, 0.3682, 0.8809]]}, "structure_after_r2scan": {"lattice_angstrom": [[11.282, 0.176, 0.205], [0.176, 11.347, 0.181], [0.205, 0.181, 11.597]], "sites_fractional": [["O", 0.9373, 0.6101, 0.6354], ["Al", 0.4137, 0.739, 0.9193], ["Al", 0.9286, 0.6756, 0.9464], ["Al", 0.5232, 0.9749, 0.9327], ["Ta", 0.5586, 0.0675, 0.5162], ["O", 0.1723, 0.5171, 0.4967], ["O", 0.0686, 0.1861, 0.2802], ["O", 0.9633, 0.6619, 0.1034], ["Ta", 0.6782, 0.794, 0.066], ["N", 0.6934, 0.8672, 0.2345], ["O", 0.2234, 0.9903, 0.6606], ["Ta", 0.2614, 0.032, 0.4863], ["Al", 0.6629, 0.2017, 0.8789], ["O", 0.7354, 0.5132, 0.5306], ["O", 0.5879, 0.9466, 0.0663], ["O", 0.3013, 0.1652, 0.917], ["O", 0.117, 0.6011, 0.2631], ["O", 0.0851, 0.6204, 0.9303], ["O", 0.823, 0.765, 0.473], ["Al", 0.3264, 0.3998, 0.1421], ["Ta", 0.1367, 0.8974, 0.7577], ["Ta", 0.8392, 0.534, 0.1546], ["Al", 0.7372, 0.4565, 0.9043], ["Al", 0.0518, 0.32, 0.0009], ["O", 0.78, 0.0894, 0.8747], ["O", 0.1089, 0.1919, 0.0654], ["Ta", 0.4985, 0.3398, 0.6579], ["N", 0.2614, 0.7362, 0.0891], ["O", 0.8354, 0.5886, 0.3099], ["Al", 0.1726, 0.0902, 0.9662], ["O", 0.9253, 0.2516, 0.9475], ["Al", 0.4151, 0.1756, 0.2702], ["O", 0.7544, 0.4814, 0.7552], ["O", 0.7793, 0.8991, 0.6864], ["O", 0.6962, 0.6994, 0.6801], ["O", 0.3903, 0.8954, 0.9422], ["Ta", 0.8095, 0.913, 0.855], ["N", 0.2478, 0.7666, 0.7738], ["Ta", 0.9197, 0.1431, 0.3147], ["O", 0.7454, 0.4062, 0.1585], ["Al", 0.1287, 0.4514, 0.6216], ["O", 0.7135, 0.3141, 0.9662], ["Al", 0.2009, 0.5169, 0.8895], ["Ta", 0.4535, 0.4547, 0.3494], ["O", 0.9689, 0.9768, 0.8216], ["O", 0.3734, 0.6911, 0.5602], ["O", 0.2285, 0.0153, 0.1091], ["N", 0.6363, 0.8778, 0.8676], ["Ta", 0.5344, 0.9571, 0.2272], ["Al", 0.2214, 0.5509, 0.3612], ["O", 0.1017, 0.1046, 0.5096], ["O", 0.8323, 0.1833, 0.1859], ["O", 0.4621, 0.0988, 0.1425], ["O", 0.4271, 0.3556, 0.0082], ["O", 0.9602, 0.4012, 0.1017], ["Al", 0.6163, 0.5853, 0.7529], ["O", 0.5327, 0.1293, 0.926], ["O", 0.72, 0.0155, 0.4611], ["O", 0.4985, 0.5072, 0.6946], ["O", 0.4861, 0.3104, 0.2777], ["O", 0.8989, 0.7517, 0.8099], ["O", 0.4919, 0.718, 0.7782], ["N", 0.518, 0.0608, 0.3536], ["O", 0.6049, 0.525, 0.3351], ["O", 0.8959, 0.23, 0.4544], ["O", 0.1605, 0.9366, 0.9243], ["O", 0.9727, 0.4003, 0.5998], ["Al", 0.4142, 0.7521, 0.4185], ["Al", 0.411, 0.1992, 0.0167], ["Al", 0.4711, 0.5017, 0.9874], ["N", 0.925, 0.9744, 0.3226], ["O", 0.104, 0.1481, 0.8358], ["O", 0.1511, 0.2944, 0.6527], ["O", 0.5774, 0.7376, 0.4339], ["O", 0.3074, 0.2442, 0.1537], ["O", 0.4375, 0.826, 0.2491], ["Al", 0.828, 0.294, 0.0762], ["Ta", 0.7025, 0.6212, 0.4142], ["Al", 0.4008, 0.6833, 0.1761], ["Ta", 0.3441, 0.6457, 0.7065], ["O", 0.4293, 0.5262, 0.1357], ["O", 0.3554, 0.5809, 0.9013], ["O", 0.2078, 0.4792, 0.0639], ["O", 0.8378, 0.5482, 0.9666], ["N", 0.3677, 0.6252, 0.3342], ["O", 0.3855, 0.11, 0.5411], ["O", 0.2792, 0.1088, 0.3301], ["O", 0.611, 0.2902, 0.7646], ["O", 0.5847, 0.2191, 0.5607], ["O", 0.9133, 0.1773, 0.6963], ["Al", 0.1913, 0.1434, 0.1926], ["Al", 0.8464, 0.4894, 0.6314], ["Al", 0.2202, 0.2512, 0.7964], ["Ta", 0.0062, 0.2279, 0.5776], ["O", 0.7084, 0.6446, 0.1329], ["O", 0.0318, 0.8414, 0.6375], ["O", 0.5057, 0.7161, 0.0421], ["O", 0.5478, 0.9409, 0.6253], ["N", 0.83, 0.8196, 0.9993], ["O", 0.3172, 0.8839, 0.447], ["Al", 0.6191, 0.8341, 0.7144], ["Al", 0.9427, 0.1367, 0.8423], ["O", 0.2867, 0.4229, 0.2937], ["O", 0.3623, 0.2937, 0.7288], ["Al", 0.258, 0.8879, 0.0348], ["Ta", 0.7882, 0.8993, 0.3683], ["Ta", 0.8869, 0.7652, 0.639], ["Ta", 0.1324, 0.6273, 0.1069], ["O", 0.5993, 0.5344, 0.905], ["O", 0.4456, 0.4069, 0.5018], ["O", 0.2163, 0.5252, 0.7285], ["O", 0.1504, 0.37, 0.8855]]}, "run_times": ["r²SCAN and HSE06 on the channel in our DFT code, 2 runs (3 to 12 atoms): 17 to 235 s each on 16 vCPUs (AMD EPYC, Intel Xeon).", "melt, quench and vibrations of the glass with PET-MAD, 6 runs (112 atoms): 1,071 to 1,195 s each on 4 vCPUs (Intel Xeon).", "r²SCAN relaxation of the glass in our DFT code, 6 runs (112 atoms): 168 to 369 s each on 16 vCPUs (AMD EPYC, Intel Xeon).", "levels of the glass in our DFT code, once with HSE06 and twice with dielectric-dependent PBE0, 6 runs (112 atoms): 182 to 324 s each on 16 vCPUs (AMD EPYC).", "melt and quench of the film with PET-MAD, 16 runs (166 atoms): 1,031 to 3,169 s each on 4 vCPUs (AMD EPYC, Intel Xeon).", "relaxation of the sheet on the film with PET-MAD and D3, 16 runs (202 atoms): 475 to 1,408 s each on 4 vCPUs (AMD EPYC, Intel Xeon).", "r²SCAN+rVV10 relaxation of the stack in our DFT code, 16 runs (202 atoms): 98 to 192 s each on 16 vCPUs (AMD EPYC, Intel Xeon)."]}